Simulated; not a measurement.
{"formula": "KBH4", "space_group": "P4_2/nmc", "property": "surface energy and band edges", "of": {"face": "(0 0 1)", "termination": "2 H, with KB at 0.71 Å beneath it as cut"}, "method": {"name": "r²SCAN on a slab, with HSE06 for the band edges that are marked so", "program": "dft", "known_error": "In our tests on ten faces, ionisation energies were on average 0.4 eV off in HSE06 and 0.8 in r²SCAN, and up to 1.1 and 1.7 too low (MgO), and seven faces' affinities 0.3 and 0.4 eV off on average, and up to 0.9 and 1.2; the surface energy is untested."}, "notes": ["The cut breaks 18.3 K–H (2.76 Å) bonds per nm², for the two new faces together.", "The slab is bare and stoichiometric. A learned potential (PET-OMat) chose its cut and starting positions, from which r²SCAN relaxed it, with its middle held. A reconstruction may have been missed.", "The remaining notes are on the crystal's structure and ground state.", "The gap in r²SCAN is typically 20 to 30% too narrow, by our tests."], "caution": "Some of these results are doubtful; see the notes after them.", "structure": {"origin_choice": 2, "cell": {"a": 4.676, "c": 6.555}, "sites": [["K", "2a", 0.75, 0.25, 0.75], ["B", "2b", 0.75, 0.25, 0.25], ["H", "8g", 0.25, 0.5362, 0.6423]], "relaxed_in": "r²SCAN", "starting_structure": "a measured one, of the deuterated compound, from the Crystallography Open Database", "slab": {"atoms": 36, "thickness_A": 19.7, "surface_cell": {"a": 4.68, "b": 4.68, "gamma": 90.0}}}, "values": {"surface_energy_J_per_m2": 0.14, "ionisation_energy_eV": 7.01, "electron_affinity_eV": 0.47, "ionisation_energy_hse06_eV": 7.59, "electron_affinity_hse06_eV": 0.19, "tensile_surface_stress_averaged_over_directions_N_per_m": 0.2, "outer_atoms_move_out_from_slab_middle_A": {"H": 0.01}}, "ground_state": {"method": "r²SCAN", "program": "dft", "energy_above_hull_meV_per_atom": 0, "magnetic_order": "none"}, "notes_on_the_results": {"notes": ["The face is weakly bound and r²SCAN lacks long-range dispersion forces, so its surface energy may be too low.", "The gap is wider than any in our tests, so the band edges may be off by more than in those."]}, "run_times": {"this_property": ["The learned potential PET-OMat, first guess at the structure, which DFT may not use (12 atoms): 13 s on 4 vCPUs (AMD EPYC).", "The learned potential PET-OMat, screening and relaxations of candidate slabs, 3 runs (at most 128 atoms): from 39 s (1 face) to 6.8 min (12 faces) on 16 vCPUs (AMD EPYC), summing to 8.5 min.", "r²SCAN relaxation in a fixed cell, 6 runs (cell with vacuum): from 8 s (24 atoms, 16 k-points, 3 steps) to 15 s (60 atoms, 12 k-points, 3 steps) on 16 vCPUs (AMD EPYC), summing to 64 s.", "r²SCAN single point, 4 runs (cell with vacuum): from 6 s (36 atoms, 20 k-points) to 18 s (72 atoms, 16 k-points) on 16 vCPUs (AMD EPYC), summing to 47 s.", "r²SCAN single point, 8 runs: from 5 s (12 atoms, 128 k-points) to 17 s (48 atoms, 4 k-points, cell with vacuum) on 4 vCPUs (AMD EPYC), summing to 79 s.", "r²SCAN single point with band energies, 3 runs (cell with vacuum): from 12 s (36 atoms, 25 k-points, bands at 28 k-points) to 29 s (72 atoms, 16 k-points, bands at 16 k-points) on 16 vCPUs (AMD EPYC), summing to 66 s.", "r²SCAN single point with band energies, 2 runs (12 atoms, bands at 1 k-point): 5 s (32 k-points) and 5 s (64 k-points) on 4 vCPUs (AMD EPYC).", "HSE06 single point with band energies (12 atoms, 32 k-points, bands at 2 k-points): 9 s on 16 vCPUs (AMD EPYC).", "HSE06 single point, 3 runs (cell with vacuum): from 8 s (24 atoms, 9 k-points) to 21 s (48 atoms, 4 k-points) on 16 vCPUs (AMD EPYC), summing to 42 s.", "Together these used 3.4 vCPU-hours.", "These runs were for 3 cuts of its faces together."]}}